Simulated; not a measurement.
{"material": "amorphous SiO₂/largely crystalline HfO₂ with an oxide layer of Be, at 3.6×10¹⁴ cations/cm²", "family": "thinner and thicker dipole layers between amorphous silica and largely crystalline hafnia", "design": {"dopant": "Be", "codopant": null, "share": 50, "cations": 4}, "added_cations_1e14_per_cm2": {"Be": 3.63}, "method": "Learned potentials made this structure. NEP89 quenched the two films, and PET-MAD relaxed them, and then, with every mass set to 25 u, melted the middle of the stack at 5000 K, held it at 3200 K for 4.5 ps, cooled it to 1400 K in 9 ps and then to 100 K, and relaxed it. r²SCAN at 500 eV (PAW, Γ point, dipole correction) then relaxed it for up to 12 steps, towards 0.12 eV/Å. Atoms tagged 0 stayed where the potentials put them, and those tagged 2 moved as one body. The undoped stacks' and crystalline oxides' values were calculated beforehand in the DFT code, with the same PAW files. A threshold shift is the vacuum step of a blank, which is the same stack with a layer of HfO₂, less this stack's. The blank's layer has as many cations as this one. What HSE06 adds to the blank is taken from a blank with eight. No cell was tested for whether bonds still join the silica to the hafnia.", "check_against_measurements": "At this dose the method failed its check. With La, Al and Y, mean shifts from the blank were 0.165 V off, where predicting no shift gives 0.166, though the three came out in the measured order. From the stack with no layer, which wasn't the check's zero, they were 0.05 V off. The measured values were interpolated or scaled from other doses, and the other elements and quantities are unchecked at this one. No measured shift was compared for Be.", "limits": "There is no silicon channel, gate metal or fixed charge, and the layer was put at the interface by hand. The potentials have no explicit long-range electrostatics. PET-MAD's energies favour large dipoles more than r²SCAN's do, so it probably exaggerates differences between layers. The slab's free faces can set its gap. The melt's height is fixed by an assumed volume for each oxide, which the added thickness mostly repeats.", "note": "This is one small glass. Its step scatters from glass to glass by 0.6 to 1.2 V, depending on the layer, so only the mean of many is a prediction. A state's shares are as the DFT code divides it among the atoms, and another division would give other shares.", "zero_of_the_shifts": "The blank only adds HfO₂ to HfO₂, which should shift nothing, yet its vacuum step lies 0.21 ± 0.05 V from that of the stack with no layer, for an unknown cause. So the zero of these shifts is unsure by about that much, and those from the blank were mostly more negative than the measured ones.", "threshold_shift_of_all_cells_V": {"mean": 0.007, "standard_error": 0.064, "cells": 128, "mean_from_the_stack_with_no_layer": 0.22}, "r2SCAN": {"vacuum_step_hafnia_less_silica_eV": -1.516, "slab_gap_eV": 4.175, "highest_filled_state_shares": {"Si": 0.04, "O": 0.94, "Hf": 0.0, "Be": 0.02}, "lowest_empty_state_shares": {"Si": 0.0, "O": 0.41, "Hf": 0.59, "Be": 0.0}, "threshold_shift_V": 0.169, "largest_force_left_eV_per_angstrom": 0.11, "dopants": {"Be": {"effective_coordination_number": 3.4, "oxygen_bond_angstrom": 1.586, "share_of_its_oxygens_on_Si": 0.45, "share_of_its_oxygens_on_Hf": 0.82}}, "Si_O_Si_bridges": 40, "oxygens_on_one_Si": 16, "O_O_bonds": 0}, "structure_from_the_learned_potentials": {"cell_angstrom": [10.5, 10.5, 27.0], "elements": "Si O Si O O Si Si O Si O O O O Si O Si O O O O Si O Si O O Si Si Si O O O O Si O O Si O O O Si O O O Si O Si O O O O O O O Si Si O O O O O O O Si Si Si O Si O O Si O O Hf Hf Hf Hf Hf O O O Hf Hf O Hf Hf O O O O O O Hf O O O O O O Hf Hf O Hf O O O O O O Hf O O O Hf O Hf O Hf Hf O O O O O Hf O Hf O O O O O Hf Hf O Hf Hf O O O O O O O O O Be O Be O Be Be O", "tags": "11110010100100000000010111100001010100101010001010110011000111111111001122212222211122112112121211111212111212122212112122121212122112212111212211111111", "positions_angstrom": [[6.984, 4.759, 9.05], [3.433, 3.965, 11.445], [0.341, 2.227, 11.259], [1.396, 8.861, 12.288], [0.617, 8.298, 5.734], [5.634, 7.336, 8.414], [1.386, 5.578, 14.466], [6.863, 6.361, 8.864], [10.341, 8.839, 11.777], [8.092, 10.269, 7.81], [0.619, 5.64, 5.869], [5.022, 7.97, 9.725], [3.835, 1.949, 5.243], [0.667, 4.243, 6.699], [4.625, 6.351, 7.588], [8.202, 0.136, 6.215], [4.425, 3.103, 7.485], [7.179, 9.641, 5.404], [0.771, 4.534, 8.298], [8.822, 2.155, 8.444], [4.677, 1.736, 8.323], [5.634, 4.126, 9.777], [8.435, 2.931, 7.077], [2.391, 9.913, 10.111], [8.12, 4.361, 10.104], [2.904, 5.544, 11.602], [4.656, 3.182, 10.622], [1.352, 7.004, 6.33], [7.817, 1.752, 6.092], [5.42, 7.312, 5.242], [9.778, 3.491, 6.377], [10.382, 9.142, 10.186], [3.579, 0.453, 5.886], [7.254, 0.411, 13.02], [2.006, 3.444, 6.267], [2.696, 9.649, 11.682], [9.753, 10.49, 5.735], [1.272, 7.04, 7.963], [1.987, 5.502, 12.948], [5.799, 8.831, 5.808], [1.563, 2.267, 12.31], [2.869, 7.014, 5.781], [5.071, 2.248, 11.871], [7.788, 0.97, 8.858], [6.238, 1.427, 8.647], [0.658, 9.84, 6.231], [10.496, 6.366, 14.61], [2.009, 0.063, 5.677], [10.065, 6.084, 9.931], [0.725, 9.852, 7.84], [7.954, 0.47, 10.395], [9.492, 10.007, 12.565], [3.978, 0.544, 7.464], [3.627, 3.347, 6.089], [9.522, 4.78, 10.766], [0.541, 1.152, 10.021], [5.976, 8.555, 7.401], [4.214, 4.76, 5.49], [7.401, 4.099, 7.6], [2.51, 6.36, 15.451], [9.513, 7.545, 12.104], [3.905, 2.081, 9.687], [5.735, 2.364, 15.037], [0.954, 5.927, 9.114], [8.435, 0.64, 11.936], [4.222, 6.368, 11.756], [0.896, 10.173, 9.437], [0.185, 3.668, 10.582], [4.566, 9.791, 5.325], [4.319, 6.324, 5.985], [9.387, 1.949, 11.984], [2.122, 5.93, 10.237], [6.842, 4.436, 20.226], [9.43, 2.683, 21.325], [4.179, 9.686, 21.317], [0.545, 3.288, 16.772], [9.432, 9.683, 21.322], [8.283, 0.937, 21.75], [5.433, 6.184, 19.742], [2.712, 6.185, 19.937], [1.596, 4.436, 20.229], [5.809, 6.068, 17.552], [1.389, 4.588, 18.032], [7.803, 2.817, 17.133], [9.429, 6.182, 21.324], [5.473, 4.439, 21.701], [1.877, 7.952, 18.103], [9.197, 4.039, 16.515], [0.223, 7.938, 21.691], [6.63, 7.927, 18.068], [4.614, 1.301, 14.471], [1.596, 7.936, 20.221], [1.457, 0.682, 18.187], [8.282, 4.436, 21.753], [3.159, 9.169, 15.354], [0.222, 4.432, 21.699], [6.159, 5.825, 15.646], [5.26, 3.655, 14.163], [4.474, 9.687, 14.008], [2.467, 9.706, 17.238], [4.097, 4.758, 17.788], [6.845, 7.931, 20.222], [0.617, 9.664, 16.381], [2.709, 2.688, 19.941], [4.238, 0.334, 17.568], [9.634, 1.718, 17.219], [4.932, 7.74, 14.351], [0.184, 2.678, 19.743], [3.969, 2.575, 17.825], [7.963, 6.182, 19.931], [6.977, 1.004, 18.143], [5.43, 2.694, 19.741], [6.846, 0.936, 20.223], [2.709, 9.687, 19.929], [9.982, 10.348, 17.733], [5.472, 0.938, 21.69], [7.868, 9.924, 14.737], [6.102, 9.84, 17.533], [8.283, 7.929, 21.75], [2.5, 2.466, 16.653], [7.958, 2.688, 19.936], [3.032, 7.94, 21.748], [7.319, 1.989, 15.234], [4.18, 2.688, 21.327], [3.068, 0.335, 12.78], [1.593, 0.936, 20.223], [8.297, 9.794, 16.699], [3.032, 0.934, 21.748], [9.312, 4.903, 12.34], [0.181, 9.687, 19.737], [5.473, 7.936, 21.694], [8.849, 6.389, 13.494], [3.451, 2.34, 12.999], [3.032, 4.439, 21.758], [4.181, 6.186, 21.327], [2.614, 6.135, 17.517], [5.432, 9.682, 19.734], [7.702, 8.033, 14.38], [5.515, 2.734, 16.615], [6.921, 4.424, 18.111], [0.188, 6.181, 19.744], [1.209, 4.082, 15.053], [0.223, 0.931, 21.697], [7.955, 9.683, 19.94], [4.22, 7.357, 17.0], [3.78, 7.548, 15.432], [6.02, 9.902, 15.454], [4.596, 7.667, 11.11], [4.107, 8.902, 12.005], [6.056, 4.975, 14.318], [6.344, 7.041, 14.428], [6.87, 5.874, 13.404]]}, "structure_after_r2SCAN": {"cell_angstrom": [10.5, 10.5, 27.0], "elements": "Si O Si O O Si Si O Si O O O O Si O Si O O O O Si O Si O O Si Si Si O O O O Si O O Si O O O Si O O O Si O Si O O O O O O O Si Si O O O O O O O Si Si Si O Si O O Si O O Hf Hf Hf Hf Hf O O O Hf Hf O Hf Hf O O O O O O Hf O O O O O O Hf Hf O Hf O O O O O O Hf O O O Hf O Hf O Hf Hf O O O O O Hf O Hf O O O O O Hf Hf O Hf Hf O O O O O O O O O Be O Be O Be Be O", "tags": "11110010100100000000010111100001010100101010001010110011000111111111001122212222211122112112121211111212111212122212112122121212122112212111212211111111", "positions_angstrom": [[6.995, 4.765, 9.047], [3.416, 3.99, 11.394], [0.346, 2.23, 11.249], [1.389, 9.008, 12.308], [0.617, 8.298, 5.734], [5.634, 7.336, 8.414], [1.446, 5.741, 14.362], [6.863, 6.361, 8.864], [10.344, 8.88, 11.791], [8.092, 10.269, 7.81], [0.619, 5.64, 5.869], [5.034, 7.991, 9.716], [3.835, 1.949, 5.243], [0.667, 4.243, 6.699], [4.625, 6.351, 7.588], [8.202, 0.136, 6.215], [4.425, 3.103, 7.485], [7.179, 9.641, 5.404], [0.771, 4.534, 8.298], [8.822, 2.155, 8.444], [4.677, 1.736, 8.323], [5.643, 4.133, 9.753], [8.435, 2.931, 7.077], [2.395, 9.906, 10.077], [8.138, 4.386, 10.1], [2.952, 5.588, 11.534], [4.657, 3.202, 10.598], [1.352, 7.004, 6.33], [7.817, 1.752, 6.092], [5.42, 7.312, 5.242], [9.778, 3.491, 6.377], [10.36, 9.194, 10.206], [3.579, 0.453, 5.886], [7.188, 0.42, 12.976], [2.006, 3.444, 6.267], [2.718, 9.714, 11.653], [9.753, 10.49, 5.735], [1.272, 7.04, 7.963], [1.979, 5.643, 12.828], [5.799, 8.831, 5.808], [1.538, 2.289, 12.328], [2.869, 7.014, 5.781], [5.091, 2.315, 11.862], [7.788, 0.97, 8.858], [6.238, 1.427, 8.647], [0.658, 9.84, 6.231], [10.557, 6.518, 14.556], [2.009, 0.063, 5.677], [10.117, 6.09, 9.96], [0.725, 9.852, 7.84], [7.947, 0.447, 10.382], [9.414, 9.998, 12.615], [3.978, 0.544, 7.464], [3.627, 3.347, 6.089], [9.546, 4.782, 10.763], [0.567, 1.169, 10.007], [5.976, 8.555, 7.401], [4.214, 4.76, 5.49], [7.401, 4.099, 7.6], [2.587, 6.54, 15.298], [9.556, 7.56, 12.109], [3.905, 2.083, 9.686], [5.739, 2.585, 14.903], [0.98, 5.927, 9.104], [8.392, 0.658, 11.918], [4.297, 6.363, 11.724], [0.898, 10.183, 9.429], [0.187, 3.661, 10.563], [4.566, 9.791, 5.325], [4.319, 6.324, 5.985], [9.39, 1.924, 11.968], [2.204, 5.963, 10.156], [6.913, 4.677, 20.046], [9.5, 2.924, 21.144], [4.25, 9.926, 21.137], [0.619, 3.458, 16.652], [9.502, 9.924, 21.142], [8.353, 1.177, 21.57], [5.504, 6.425, 19.561], [2.782, 6.426, 19.757], [1.666, 4.677, 20.048], [5.873, 6.284, 17.393], [1.463, 4.802, 17.87], [7.861, 3.062, 16.917], [9.499, 6.423, 21.144], [5.544, 4.68, 21.521], [1.942, 8.202, 17.916], [9.3, 4.271, 16.357], [0.293, 8.179, 21.51], [6.7, 8.148, 17.893], [4.66, 1.444, 14.417], [1.666, 8.177, 20.041], [1.524, 0.923, 18.006], [8.352, 4.677, 21.572], [3.285, 9.344, 15.19], [0.293, 4.672, 21.518], [6.145, 5.913, 15.493], [5.107, 3.832, 14.049], [4.643, 9.841, 13.864], [2.55, 9.944, 17.03], [4.159, 4.978, 17.677], [6.915, 8.172, 20.042], [0.709, 9.948, 16.155], [2.779, 2.929, 19.761], [4.314, 0.533, 17.389], [9.676, 1.93, 17.045], [5.047, 7.889, 14.233], [0.255, 2.919, 19.562], [4.032, 2.838, 17.69], [8.034, 6.423, 19.75], [7.069, 1.235, 17.949], [5.5, 2.935, 19.561], [6.916, 1.177, 20.043], [2.779, 9.927, 19.749], [10.078, 10.574, 17.55], [5.542, 1.178, 21.509], [8.042, 9.892, 14.603], [6.178, 10.07, 17.361], [8.353, 8.17, 21.57], [2.597, 2.675, 16.49], [8.028, 2.928, 19.756], [3.103, 8.18, 21.568], [7.35, 2.386, 14.999], [4.25, 2.928, 21.147], [3.174, 0.432, 12.675], [1.664, 1.176, 20.043], [8.413, 9.968, 16.543], [3.103, 1.175, 21.568], [9.354, 4.891, 12.342], [0.252, 9.928, 19.557], [5.544, 8.177, 21.514], [8.887, 6.379, 13.478], [3.442, 2.443, 12.984], [3.102, 4.68, 21.578], [4.251, 6.427, 21.146], [2.672, 6.362, 17.363], [5.502, 9.922, 19.554], [7.792, 8.014, 14.393], [5.569, 2.948, 16.484], [7.004, 4.658, 17.94], [0.258, 6.422, 19.564], [1.289, 4.239, 14.932], [0.293, 1.172, 21.516], [8.026, 9.924, 19.76], [4.282, 7.549, 16.852], [3.859, 7.738, 15.281], [6.166, 10.048, 15.308], [4.612, 7.686, 11.096], [4.1, 8.916, 11.953], [5.973, 5.114, 14.14], [6.404, 7.116, 14.325], [6.881, 5.958, 13.266]]}, "run_times": ["melt and quench of 2 cells with the learned potential PET-MAD, 64 runs (152 atoms): 2,042 to 4,110 s each on 4 vCPUs (AMD EPYC, Intel Xeon).", "r²SCAN relaxation, 128 runs (152 atoms): 95 to 919 s each on 16 vCPUs (AMD EPYC, Intel Xeon).", "HSE06 single point, 4 runs (152 atoms): 384 to 696 s each on 16 vCPUs (AMD EPYC, Intel Xeon)."]}